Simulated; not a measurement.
{"material": "amorphous B₀.₆Sc₀.₄O₁.₅ on 4H-SiC", "family": "amorphous insulators on GaN and silicon carbide", "design": {"channel": "4H-SiC", "host": "B", "guest": "Sc", "share": 0.4, "nitrogen": 0}, "what": "one periodic stack of amorphous B₀.₆Sc₀.₄O₁.₅ and 4H-SiC(0001), with two interfaces", "formula": "Sc18B26C120H24O78Si120", "method": "Quenched from the melt with the learned potential PET-MAD, and partly relaxed in r²SCAN with the channel's inner planes held. The barriers use this stack's line-up, HSE06 edges for the channel, and dielectric-dependent PBE0 edges for the vibrating glass. The channel is two mirrored halves, whose backs are capped with hydrogen and face each other across a gap.", "check_against_measurements": {"summary": "Barriers for holes were compared with 18 photoemission values from three groups, mostly of simple oxides on GaN. A change of insulator within one group's values was 0.63 eV off, against 1.03 eV for predicting no change, but among the metal oxides alone it was hardly better than predicting no change. Barriers for electrons failed the same check (1.6 eV off, no better than no change), and oxynitrides, the interface's own dipole and the other properties are unchecked.", "properties": {"barrier for holes": {"bar": "missed, with an error in a change of 0.63 eV, where 0.5 was allowed and predicting no change gives 1.03", "least_change_taken_as_resolved": "0.65 eV"}}, "failed": {"barrier for electrons": "an error in a change of 1.63 eV, against a bar of 0.50 and 1.60 for predicting no change"}}, "known_limit": "Against 12 measured cases on GaN and SiC, ten of this method's conduction edges were within about 0.8 eV, as often high as low. MgO's was about 3 eV too low, and that of an oxide of Al and Ti 1.5 eV too high. So a change in the barrier for electrons between insulators was no better than predicting none.", "caveats": ["By our own rule, a cell is partly crystallised if its cations' strongest Bragg peak is over half a perfect crystal's. Glassy ones have 0.15 to 0.4 of it, and some lie between.", "The hybrid's gaps of these glasses can miss those of real films by about 2 eV either way. Silica's is 9.9 eV against a measured 8.9 (Afanas'ev and Stesmans, 2000), and MgO's barriers on GaN are 2.3 eV for holes and 0.1 for electrons, against a measured 1.2 and 2.8 (Supardan and colleagues, 2019)."], "quench_ps": 14.1, "partly_crystallised": false, "strongest_bragg_peak_of_the_cations": 0.171, "barriers_ev": {"electrons": 1.747, "holes": 2.873}, "r2scan_gap_at_one_k_point_ev": 2.905, "largest_force_left_ev_angstrom": 0.108, "structure_from_learned_potential": {"lattice_angstrom": [[9.228, 5.328, 0.0], [-9.228, 5.328, 0.0], [0.0, 0.0, 45.607]], "sites_fractional": [["Si", 0.0015, 0.5034, 0.6012], ["Si", 0.1649, 0.8332, 0.5993], ["Si", 0.0041, 0.0066, 0.6001], ["Si", 0.1678, 0.3407, 0.6026], ["Si", 0.3335, 0.672, 0.6026], ["Si", 0.3312, 0.1667, 0.6008], ["Si", 0.4998, 0.5016, 0.6012], ["Si", 0.6697, 0.8355, 0.6032], ["Si", 0.502, 0.9991, 0.6015], ["Si", 0.6697, 0.3335, 0.5998], ["Si", 0.8398, 0.6723, 0.5996], ["Si", 0.8325, 0.1718, 0.599], ["C", 0.1674, 0.6689, 0.5866], ["C", 0.334, 0.0004, 0.5878], ["C", 0.169, 0.1734, 0.5872], ["C", 0.3353, 0.5051, 0.5879], ["C", 0.5029, 0.8338, 0.5878], ["C", 0.5011, 0.3342, 0.5881], ["C", 0.6695, 0.669, 0.5884], ["C", 0.8342, 0.0033, 0.5878], ["C", 0.6647, 0.1665, 0.5858], ["C", 0.8344, 0.5028, 0.587], ["C", 0.0024, 0.8388, 0.5859], ["C", 0.0005, 0.3363, 0.5869], ["Si", 0.167, 0.6668, 0.5456], ["Si", 0.3335, 0.9998, 0.5459], ["Si", 0.167, 0.1683, 0.5458], ["Si", 0.3335, 0.5011, 0.5463], ["Si", 0.5005, 0.833, 0.5463], ["Si", 0.4999, 0.3334, 0.546], ["Si", 0.6667, 0.6672, 0.5462], ["Si", 0.8331, 0.0004, 0.5459], ["Si", 0.666, 0.1662, 0.5451], ["Si", 0.8336, 0.5004, 0.5456], ["Si", 0.0005, 0.8343, 0.545], ["Si", 0.0005, 0.334, 0.5458], ["C", 0.1667, 0.5, 0.532], ["C", 0.3333, 0.8333, 0.532], ["C", 0.1667, 1.0, 0.532], ["C", 0.3333, 0.3333, 0.532], ["C", 0.5, 0.6667, 0.532], ["C", 0.5, 0.1667, 0.532], ["C", 0.6667, 0.5, 0.532], ["C", 0.8333, 0.8333, 0.532], ["C", 0.6667, 1.0, 0.532], ["C", 0.8333, 0.3333, 0.532], ["C", 0.0, 0.6667, 0.532], ["C", 0.0, 0.1667, 0.532], ["Si", 0.1667, 0.5, 0.4905], ["Si", 0.3333, 0.8333, 0.4905], ["Si", 0.1667, 1.0, 0.4905], ["Si", 0.3333, 0.3333, 0.4905], ["Si", 0.5, 0.6667, 0.4905], ["Si", 0.5, 0.1667, 0.4905], ["Si", 0.6667, 0.5, 0.4905], ["Si", 0.8333, 0.8333, 0.4905], ["Si", 0.6667, 1.0, 0.4905], ["Si", 0.8333, 0.3333, 0.4905], ["Si", 0.0, 0.6667, 0.4905], ["Si", 0.0, 0.1667, 0.4905], ["C", 0.1667, 0.6667, 0.4766], ["C", 0.3333, 0.0, 0.4766], ["C", 0.1667, 0.1667, 0.4766], ["C", 0.3333, 0.5, 0.4766], ["C", 0.5, 0.8333, 0.4766], ["C", 0.5, 0.3333, 0.4766], ["C", 0.6667, 0.6667, 0.4766], ["C", 0.8333, 0.0, 0.4766], ["C", 0.6667, 0.1667, 0.4766], ["C", 0.8333, 0.5, 0.4766], ["C", 0.0, 0.8333, 0.4766], ["C", 0.0, 0.3333, 0.4766], ["Si", 0.1667, 0.6667, 0.4352], ["Si", 0.3333, 0.0, 0.4352], ["Si", 0.1667, 0.1667, 0.4352], ["Si", 0.3333, 0.5, 0.4352], ["Si", 0.5, 0.8333, 0.4352], ["Si", 0.5, 0.3333, 0.4352], ["Si", 0.6667, 0.6667, 0.4352], ["Si", 0.8333, 0.0, 0.4352], ["Si", 0.6667, 0.1667, 0.4352], ["Si", 0.8333, 0.5, 0.4352], ["Si", 0.0, 0.8333, 0.4352], ["Si", 0.0, 0.3333, 0.4352], ["C", 1.0, 0.5, 0.4216], ["C", 0.1667, 0.8333, 0.4216], ["C", 0.0, 0.0, 0.4216], ["C", 0.1667, 0.3333, 0.4216], ["C", 0.3333, 0.6667, 0.4216], ["C", 0.3333, 0.1667, 0.4216], ["C", 0.5, 0.5, 0.4216], ["C", 0.6667, 0.8333, 0.4216], ["C", 0.5, 1.0, 0.4216], ["C", 0.6667, 0.3333, 0.4216], ["C", 0.8333, 0.6667, 0.4216], ["C", 0.8333, 0.1667, 0.4216], ["Si", 1.0, 0.5, 0.38], ["Si", 0.1667, 0.8333, 0.38], ["Si", 0.0, 0.0, 0.38], ["Si", 0.1667, 0.3333, 0.38], ["Si", 0.3333, 0.6667, 0.38], ["Si", 0.3333, 0.1667, 0.38], ["Si", 0.5, 0.5, 0.38], ["Si", 0.6667, 0.8333, 0.38], ["Si", 0.5, 1.0, 0.38], ["Si", 0.6667, 0.3333, 0.38], ["Si", 0.8333, 0.6667, 0.38], ["Si", 0.8333, 0.1667, 0.38], ["C", 0.1667, 0.6667, 0.3662], ["C", 0.3333, 0.0, 0.3662], ["C", 0.1667, 0.1667, 0.3662], ["C", 0.3333, 0.5, 0.3662], ["C", 0.5, 0.8333, 0.3662], ["C", 0.5, 0.3333, 0.3662], ["C", 0.6667, 0.6667, 0.3662], ["C", 0.8333, 0.0, 0.3662], ["C", 0.6667, 0.1667, 0.3662], ["C", 0.8333, 0.5, 0.3662], ["C", 0.0, 0.8333, 0.3662], ["C", 0.0, 0.3333, 0.3662], ["H", 0.1667, 0.6667, 0.3428], ["H", 0.3333, 0.0, 0.3428], ["H", 0.1667, 0.1667, 0.3428], ["H", 0.3333, 0.5, 0.3428], ["H", 0.5, 0.8333, 0.3428], ["H", 0.5, 0.3333, 0.3428], ["H", 0.6667, 0.6667, 0.3428], ["H", 0.8333, 0.0, 0.3428], ["H", 0.6667, 0.1667, 0.3428], ["H", 0.8333, 0.5, 0.3428], ["H", 0.0, 0.8333, 0.3428], ["H", 0.0, 0.3333, 0.3428], ["Si", 0.9997, 0.5005, 0.0], ["Si", 0.1648, 0.8342, 0.9994], ["Si", 0.997, 0.9967, 0.9984], ["Si", 0.1607, 0.3328, 0.9992], ["Si", 0.3336, 0.6719, 0.001], ["Si", 0.3419, 0.1745, 0.9981], ["Si", 0.4957, 0.5013, 0.0009], ["Si", 0.6641, 0.8312, 0.9997], ["Si", 0.4974, 0.996, 0.9996], ["Si", 0.6637, 0.3356, 0.0004], ["Si", 0.8329, 0.666, 0.001], ["Si", 0.8384, 0.1695, 0.9993], ["C", 0.1665, 0.6687, 0.0139], ["C", 0.3338, 0.0029, 0.0124], ["C", 0.1679, 0.1671, 0.0112], ["C", 0.3275, 0.5008, 0.0134], ["C", 0.5006, 0.8341, 0.0146], ["C", 0.4997, 0.3366, 0.0149], ["C", 0.6657, 0.6666, 0.0141], ["C", 0.8319, 0.9999, 0.0131], ["C", 0.6664, 0.1661, 0.0116], ["C", 0.8323, 0.4991, 0.0139], ["C", 0.9995, 0.8338, 0.0141], ["C", 0.9989, 0.3344, 0.0145], ["Si", 0.1666, 0.667, 0.0552], ["Si", 0.3333, 0.0008, 0.0545], ["Si", 0.1671, 0.1666, 0.0541], ["Si", 0.3316, 0.4999, 0.0551], ["Si", 0.5003, 0.8336, 0.0555], ["Si", 0.4998, 0.3338, 0.0555], ["Si", 0.6668, 0.6668, 0.0553], ["Si", 0.8331, 0.9999, 0.0547], ["Si", 0.6667, 0.1663, 0.0544], ["Si", 0.8331, 0.4998, 0.0552], ["Si", 0.0001, 0.8337, 0.0551], ["Si", 0.9999, 0.3335, 0.0553], ["C", 0.1667, 0.5, 0.0689], ["C", 0.3333, 0.8333, 0.0689], ["C", 0.1667, 1.0, 0.0689], ["C", 0.3333, 0.3333, 0.0689], ["C", 0.5, 0.6667, 0.0689], ["C", 0.5, 0.1667, 0.0689], ["C", 0.6667, 0.5, 0.0689], ["C", 0.8333, 0.8333, 0.0689], ["C", 0.6667, 1.0, 0.0689], ["C", 0.8333, 0.3333, 0.0689], ["C", 0.0, 0.6667, 0.0689], ["C", 0.0, 0.1667, 0.0689], ["Si", 0.1667, 0.5, 0.1104], ["Si", 0.3333, 0.8333, 0.1104], ["Si", 0.1667, 1.0, 0.1104], ["Si", 0.3333, 0.3333, 0.1104], ["Si", 0.5, 0.6667, 0.1104], ["Si", 0.5, 0.1667, 0.1104], ["Si", 0.6667, 0.5, 0.1104], ["Si", 0.8333, 0.8333, 0.1104], ["Si", 0.6667, 1.0, 0.1104], ["Si", 0.8333, 0.3333, 0.1104], ["Si", 0.0, 0.6667, 0.1104], ["Si", 0.0, 0.1667, 0.1104], ["C", 0.1667, 0.6667, 0.1242], ["C", 0.3333, 0.0, 0.1242], ["C", 0.1667, 0.1667, 0.1242], ["C", 0.3333, 0.5, 0.1242], ["C", 0.5, 0.8333, 0.1242], ["C", 0.5, 0.3333, 0.1242], ["C", 0.6667, 0.6667, 0.1242], ["C", 0.8333, 0.0, 0.1242], ["C", 0.6667, 0.1667, 0.1242], ["C", 0.8333, 0.5, 0.1242], ["C", 0.0, 0.8333, 0.1242], ["C", 0.0, 0.3333, 0.1242], ["Si", 0.1667, 0.6667, 0.1656], ["Si", 0.3333, 0.0, 0.1656], ["Si", 0.1667, 0.1667, 0.1656], ["Si", 0.3333, 0.5, 0.1656], ["Si", 0.5, 0.8333, 0.1656], ["Si", 0.5, 0.3333, 0.1656], ["Si", 0.6667, 0.6667, 0.1656], ["Si", 0.8333, 0.0, 0.1656], ["Si", 0.6667, 0.1667, 0.1656], ["Si", 0.8333, 0.5, 0.1656], ["Si", 0.0, 0.8333, 0.1656], ["Si", 0.0, 0.3333, 0.1656], ["C", 1.0, 0.5, 0.1793], ["C", 0.1667, 0.8333, 0.1793], ["C", 0.0, 0.0, 0.1793], ["C", 0.1667, 0.3333, 0.1793], ["C", 0.3333, 0.6667, 0.1793], ["C", 0.3333, 0.1667, 0.1793], ["C", 0.5, 0.5, 0.1793], ["C", 0.6667, 0.8333, 0.1793], ["C", 0.5, 1.0, 0.1793], ["C", 0.6667, 0.3333, 0.1793], ["C", 0.8333, 0.6667, 0.1793], ["C", 0.8333, 0.1667, 0.1793], ["Si", 1.0, 0.5, 0.2208], ["Si", 0.1667, 0.8333, 0.2208], ["Si", 0.0, 0.0, 0.2208], ["Si", 0.1667, 0.3333, 0.2208], ["Si", 0.3333, 0.6667, 0.2208], ["Si", 0.3333, 0.1667, 0.2208], ["Si", 0.5, 0.5, 0.2208], ["Si", 0.6667, 0.8333, 0.2208], ["Si", 0.5, 1.0, 0.2208], ["Si", 0.6667, 0.3333, 0.2208], ["Si", 0.8333, 0.6667, 0.2208], ["Si", 0.8333, 0.1667, 0.2208], ["C", 0.1667, 0.6667, 0.2347], ["C", 0.3333, 0.0, 0.2347], ["C", 0.1667, 0.1667, 0.2347], ["C", 0.3333, 0.5, 0.2347], ["C", 0.5, 0.8333, 0.2347], ["C", 0.5, 0.3333, 0.2347], ["C", 0.6667, 0.6667, 0.2347], ["C", 0.8333, 0.0, 0.2347], ["C", 0.6667, 0.1667, 0.2347], ["C", 0.8333, 0.5, 0.2347], ["C", 0.0, 0.8333, 0.2347], ["C", 0.0, 0.3333, 0.2347], ["H", 0.1667, 0.6667, 0.2581], ["H", 0.3333, 0.0, 0.2581], ["H", 0.1667, 0.1667, 0.2581], ["H", 0.3333, 0.5, 0.2581], ["H", 0.5, 0.8333, 0.2581], ["H", 0.5, 0.3333, 0.2581], ["H", 0.6667, 0.6667, 0.2581], ["H", 0.8333, 0.0, 0.2581], ["H", 0.6667, 0.1667, 0.2581], ["H", 0.8333, 0.5, 0.2581], ["H", 0.0, 0.8333, 0.2581], ["H", 0.0, 0.3333, 0.2581], ["O", 0.1457, 0.8223, 0.6363], ["Sc", 0.3429, 0.8587, 0.6668], ["O", 0.8645, 0.5159, 0.7953], ["O", 0.522, 0.8792, 0.6895], ["O", 0.8697, 0.1839, 0.9634], ["O", 0.759, 0.5144, 0.8987], ["B", 0.0114, 0.7643, 0.6504], ["O", 0.216, 0.8548, 0.8412], ["O", 0.0477, 0.45, 0.8951], ["O", 0.9753, 0.9781, 0.9631], ["B", 0.9433, 0.4285, 0.7157], ["O", 0.8501, 0.3106, 0.8195], ["B", 0.6014, 0.9115, 0.8276], ["O", 0.1309, 0.0175, 0.7432], ["O", 0.2231, 0.6889, 0.6927], ["B", 0.5208, 0.4494, 0.6629], ["B", 0.2919, 0.2041, 0.662], ["O", 0.1608, 0.1422, 0.6757], ["B", 0.0005, 0.251, 0.9488], ["Sc", 0.2583, 0.6969, 0.8228], ["B", 0.3244, 0.5417, 0.8715], ["O", 0.126, 0.2252, 0.8107], ["O", 0.2635, 0.6403, 0.8711], ["O", 0.6841, 0.8413, 0.639], ["O", 0.162, 0.9584, 0.7995], ["O", 0.0024, 0.5082, 0.6364], ["O", 0.1671, 0.357, 0.6376], ["O", 0.3454, 0.5061, 0.8984], ["O", 0.8107, 0.7111, 0.725], ["B", 0.5347, 0.7998, 0.711], ["O", 0.304, 0.0069, 0.8934], ["O", 0.1568, 0.822, 0.9639], ["O", 0.3182, 0.1559, 0.6363], ["O", 0.4729, 0.8373, 0.8423], ["Sc", 0.0786, 0.0667, 0.7814], ["O", 0.0643, 0.5362, 0.8227], ["Sc", 0.4552, 0.6097, 0.9343], ["B", 0.7306, 0.9375, 0.7781], ["B", 0.3999, 0.1234, 0.8755], ["O", 0.5053, 0.9914, 0.637], ["O", 0.383, 0.2043, 0.9624], ["O", 0.6755, 0.5054, 0.7716], ["B", 0.4304, 0.8381, 0.9492], ["O", 0.9973, 0.233, 0.9187], ["Sc", 0.6256, 0.1921, 0.8274], ["O", 0.0257, 0.5071, 0.7402], ["O", 0.3808, 0.229, 0.865], ["O", 0.6525, 0.8138, 0.9637], ["B", 0.1409, 0.5912, 0.8894], ["B", 0.7355, 0.7741, 0.7335], ["O", 0.7112, 0.0417, 0.8372], ["B", 0.0328, 0.3116, 0.8935], ["Sc", 0.236, 0.2707, 0.8484], ["Sc", 0.4759, 0.675, 0.7731], ["O", 0.5128, 0.1011, 0.8661], ["O", 0.6166, 0.8529, 0.8014], ["B", 0.5161, 0.3054, 0.9503], ["O", 0.8746, 0.6959, 0.6357], ["B", 0.7128, 0.4598, 0.797], ["O", 0.8725, 0.0237, 0.7901], ["O", 0.5589, 0.0978, 0.7894], ["B", 0.7333, 0.2408, 0.65], ["Sc", 0.8169, 0.8163, 0.9415], ["O", 0.9107, 0.6872, 0.8614], ["B", 0.6406, 0.5014, 0.9138], ["Sc", 0.926, 0.1727, 0.8262], ["Sc", 0.3988, 0.8859, 0.8816], ["Sc", 0.1415, 0.5014, 0.6639], ["B", 0.4188, 0.0356, 0.7228], ["O", 0.3327, 0.4921, 0.8452], ["O", 0.0441, 0.2524, 0.8673], ["O", 0.8105, 0.1795, 0.6355], ["Sc", 0.8797, 0.5849, 0.7482], ["O", 0.841, 0.6693, 0.9648], ["O", 0.9966, 0.3848, 0.6943], ["O", 0.9988, 0.7818, 0.6788], ["O", 0.4384, 0.7262, 0.7321], ["Sc", 0.7144, 0.0039, 0.6673], ["O", 0.4832, 0.9666, 0.9634], ["B", 0.8557, 0.6513, 0.8879], ["O", 0.4757, 0.4988, 0.966], ["O", 0.5175, 0.3538, 0.7348], ["O", 0.0723, 0.7661, 0.7485], ["O", 0.6834, 0.0124, 0.7586], ["O", 0.4145, 0.3193, 0.6753], ["O", 0.8982, 0.9964, 0.6796], ["O", 0.5529, 0.1093, 0.7363], ["O", 0.442, 0.4807, 0.7678], ["O", 0.4994, 0.4993, 0.637], ["O", 0.7005, 0.1956, 0.6776], ["O", 0.6441, 0.5191, 0.6787], ["Sc", 0.5939, 0.2962, 0.7017], ["O", 0.4072, 0.0663, 0.6948], ["B", 0.533, 0.4381, 0.7574], ["O", 0.355, 0.7006, 0.9641], ["B", 0.9309, 0.457, 0.8133], ["O", 0.1318, 0.702, 0.9016], ["O", 0.6382, 0.6287, 0.9177], ["O", 0.644, 0.3387, 0.9647], ["O", 0.6664, 0.7985, 0.7094], ["O", 0.3007, 0.686, 0.7815], ["B", 0.0251, 0.0518, 0.6643], ["B", 0.1619, 0.9114, 0.7434], ["B", 0.5982, 0.0734, 0.763], ["O", 0.3189, 0.6823, 0.6381], ["O", 0.6272, 0.3737, 0.8176], ["O", 0.133, 0.324, 0.963], ["O", 0.926, 0.7674, 0.9096], ["O", 0.303, 0.9288, 0.7386], ["O", 0.4504, 0.8219, 0.9201], ["B", 0.1664, 0.9439, 0.8283], ["O", 0.7136, 0.8041, 0.7613], ["O", 0.5322, 0.3671, 0.9231], ["Sc", 0.093, 0.8627, 0.8784], ["O", 0.8071, 0.4207, 0.7171], ["Sc", 0.7942, 0.7401, 0.6783], ["Sc", 0.2199, 0.6926, 0.7372], ["Sc", 0.0115, 0.6633, 0.9413], ["O", 0.1154, 0.0082, 0.8481], ["O", 0.9989, 0.5052, 0.9646], ["O", 0.683, 0.321, 0.6359], ["O", 0.0128, 0.006, 0.6354]]}, "structure_after_r2scan": {"lattice_angstrom": [[9.228, 5.328, 0.0], [-9.228, 5.328, 0.0], [0.0, 0.0, 45.607]], "sites_fractional": [["Si", 0.0015, 0.5013, 0.601], ["Si", 0.1651, 0.8312, 0.5993], ["Si", 0.0037, 0.0043, 0.6], ["Si", 0.1678, 0.3376, 0.6023], ["Si", 0.3335, 0.6694, 0.6022], ["Si", 0.3307, 0.1646, 0.6007], ["Si", 0.5002, 0.4996, 0.6014], ["Si", 0.669, 0.8336, 0.6026], ["Si", 0.5011, 0.9967, 0.6016], ["Si", 0.6695, 0.3311, 0.6001], ["Si", 0.8395, 0.6702, 0.5998], ["Si", 0.8324, 0.1694, 0.5988], ["C", 0.1674, 0.6671, 0.5866], ["C", 0.3338, 0.9989, 0.5879], ["C", 0.1686, 0.1709, 0.5871], ["C", 0.3357, 0.5029, 0.588], ["C", 0.5023, 0.8321, 0.5877], ["C", 0.501, 0.3323, 0.5883], ["C", 0.6692, 0.6669, 0.5885], ["C", 0.8344, 0.0016, 0.5877], ["C", 0.6645, 0.1646, 0.586], ["C", 0.8339, 0.5009, 0.5872], ["C", 0.0022, 0.8368, 0.5861], ["C", 0.0005, 0.3345, 0.587], ["Si", 0.167, 0.6665, 0.5456], ["Si", 0.3335, 0.9994, 0.5459], ["Si", 0.1669, 0.1679, 0.5458], ["Si", 0.3337, 0.5007, 0.5463], ["Si", 0.5003, 0.8327, 0.5462], ["Si", 0.5, 0.3331, 0.5461], ["Si", 0.6668, 0.6667, 0.5462], ["Si", 0.8332, 0.0002, 0.5459], ["Si", 0.6657, 0.1658, 0.5452], ["Si", 0.8334, 0.5, 0.5457], ["Si", 0.0005, 0.834, 0.5451], ["Si", 0.0004, 0.3336, 0.5458], ["C", 0.1667, 0.5, 0.532], ["C", 0.3333, 0.8333, 0.532], ["C", 0.1667, 1.0, 0.532], ["C", 0.3333, 0.3333, 0.532], ["C", 0.5, 0.6667, 0.532], ["C", 0.5, 0.1667, 0.532], ["C", 0.6667, 0.5, 0.532], ["C", 0.8333, 0.8333, 0.532], ["C", 0.6667, 1.0, 0.532], ["C", 0.8333, 0.3333, 0.532], ["C", 0.0, 0.6667, 0.532], ["C", 0.0, 0.1667, 0.532], ["Si", 0.1667, 0.5, 0.4905], ["Si", 0.3333, 0.8333, 0.4905], ["Si", 0.1667, 1.0, 0.4905], ["Si", 0.3333, 0.3333, 0.4905], ["Si", 0.5, 0.6667, 0.4905], ["Si", 0.5, 0.1667, 0.4905], ["Si", 0.6667, 0.5, 0.4905], ["Si", 0.8333, 0.8333, 0.4905], ["Si", 0.6667, 1.0, 0.4905], ["Si", 0.8333, 0.3333, 0.4905], ["Si", 0.0, 0.6667, 0.4905], ["Si", 0.0, 0.1667, 0.4905], ["C", 0.1667, 0.6667, 0.4766], ["C", 0.3333, 0.0, 0.4766], ["C", 0.1667, 0.1667, 0.4766], ["C", 0.3333, 0.5, 0.4766], ["C", 0.5, 0.8333, 0.4766], ["C", 0.5, 0.3333, 0.4766], ["C", 0.6667, 0.6667, 0.4766], ["C", 0.8333, 0.0, 0.4766], ["C", 0.6667, 0.1667, 0.4766], ["C", 0.8333, 0.5, 0.4766], ["C", 0.0, 0.8333, 0.4766], ["C", 0.0, 0.3333, 0.4766], ["Si", 0.1667, 0.6667, 0.4352], ["Si", 0.3333, 0.0, 0.4352], ["Si", 0.1667, 0.1667, 0.4352], ["Si", 0.3333, 0.5, 0.4352], ["Si", 0.5, 0.8333, 0.4352], ["Si", 0.5, 0.3333, 0.4352], ["Si", 0.6667, 0.6667, 0.4352], ["Si", 0.8333, 0.0, 0.4352], ["Si", 0.6667, 0.1667, 0.4352], ["Si", 0.8333, 0.5, 0.4352], ["Si", 0.0, 0.8333, 0.4352], ["Si", 0.0, 0.3333, 0.4352], ["C", 1.0, 0.5, 0.4216], ["C", 0.1667, 0.8333, 0.4216], ["C", 0.0, 0.0, 0.4216], ["C", 0.1667, 0.3333, 0.4216], ["C", 0.3333, 0.6667, 0.4216], ["C", 0.3333, 0.1667, 0.4216], ["C", 0.5, 0.5, 0.4216], ["C", 0.6667, 0.8333, 0.4216], ["C", 0.5, 1.0, 0.4216], ["C", 0.6667, 0.3333, 0.4216], ["C", 0.8333, 0.6667, 0.4216], ["C", 0.8333, 0.1667, 0.4216], ["Si", 1.0, 0.5, 0.38], ["Si", 0.1667, 0.8333, 0.38], ["Si", 0.0, 0.0, 0.38], ["Si", 0.1667, 0.3333, 0.38], ["Si", 0.3333, 0.6667, 0.38], ["Si", 0.3333, 0.1667, 0.38], ["Si", 0.5, 0.5, 0.38], ["Si", 0.6667, 0.8333, 0.38], ["Si", 0.5, 1.0, 0.38], ["Si", 0.6667, 0.3333, 0.38], ["Si", 0.8333, 0.6667, 0.38], ["Si", 0.8333, 0.1667, 0.38], ["C", 0.1667, 0.6667, 0.3662], ["C", 0.3333, 0.0, 0.3662], ["C", 0.1667, 0.1667, 0.3662], ["C", 0.3333, 0.5, 0.3662], ["C", 0.5, 0.8333, 0.3662], ["C", 0.5, 0.3333, 0.3662], ["C", 0.6667, 0.6667, 0.3662], ["C", 0.8333, 0.0, 0.3662], ["C", 0.6667, 0.1667, 0.3662], ["C", 0.8333, 0.5, 0.3662], ["C", 0.0, 0.8333, 0.3662], ["C", 0.0, 0.3333, 0.3662], ["H", 0.1667, 0.6667, 0.3428], ["H", 0.3333, 0.0, 0.3428], ["H", 0.1667, 0.1667, 0.3428], ["H", 0.3333, 0.5, 0.3428], ["H", 0.5, 0.8333, 0.3428], ["H", 0.5, 0.3333, 0.3428], ["H", 0.6667, 0.6667, 0.3428], ["H", 0.8333, 0.0, 0.3428], ["H", 0.6667, 0.1667, 0.3428], ["H", 0.8333, 0.5, 0.3428], ["H", 0.0, 0.8333, 0.3428], ["H", 0.0, 0.3333, 0.3428], ["Si", 0.9987, 0.4984, 0.0003], ["Si", 0.1638, 0.8321, 0.9996], ["Si", 0.9956, 0.9945, 0.9984], ["Si", 0.1604, 0.3309, 0.9995], ["Si", 0.3328, 0.6697, 0.0014], ["Si", 0.3405, 0.172, 0.9983], ["Si", 0.4951, 0.499, 0.0012], ["Si", 0.6633, 0.8294, 1.0], ["Si", 0.4964, 0.9938, 0.9995], ["Si", 0.6627, 0.3337, 0.0004], ["Si", 0.832, 0.6642, 0.0013], ["Si", 0.8375, 0.1677, 0.9995], ["C", 0.1658, 0.6669, 0.0139], ["C", 0.333, 0.0009, 0.0123], ["C", 0.1671, 0.1651, 0.0112], ["C", 0.3272, 0.4991, 0.0135], ["C", 0.5, 0.8325, 0.0147], ["C", 0.4989, 0.3346, 0.015], ["C", 0.665, 0.6648, 0.0141], ["C", 0.8311, 0.9985, 0.0132], ["C", 0.6657, 0.1646, 0.0114], ["C", 0.8314, 0.4973, 0.0139], ["C", 0.9988, 0.8323, 0.0141], ["C", 0.9985, 0.333, 0.0146], ["Si", 0.1664, 0.6665, 0.0552], ["Si", 0.3331, 0.0003, 0.0545], ["Si", 0.1669, 0.166, 0.0541], ["Si", 0.3314, 0.4995, 0.0552], ["Si", 0.5003, 0.8334, 0.0556], ["Si", 0.4997, 0.3335, 0.0555], ["Si", 0.6666, 0.6664, 0.0553], ["Si", 0.8329, 0.9995, 0.0547], ["Si", 0.6665, 0.1659, 0.0544], ["Si", 0.8328, 0.4994, 0.0553], ["Si", 0.9999, 0.8334, 0.0551], ["Si", 0.9998, 0.3334, 0.0554], ["C", 0.1667, 0.5, 0.0689], ["C", 0.3333, 0.8333, 0.0689], ["C", 0.1667, 1.0, 0.0689], ["C", 0.3333, 0.3333, 0.0689], ["C", 0.5, 0.6667, 0.0689], ["C", 0.5, 0.1667, 0.0689], ["C", 0.6667, 0.5, 0.0689], ["C", 0.8333, 0.8333, 0.0689], ["C", 0.6667, 1.0, 0.0689], ["C", 0.8333, 0.3333, 0.0689], ["C", 0.0, 0.6667, 0.0689], ["C", 0.0, 0.1667, 0.0689], ["Si", 0.1667, 0.5, 0.1104], ["Si", 0.3333, 0.8333, 0.1104], ["Si", 0.1667, 1.0, 0.1104], ["Si", 0.3333, 0.3333, 0.1104], ["Si", 0.5, 0.6667, 0.1104], ["Si", 0.5, 0.1667, 0.1104], ["Si", 0.6667, 0.5, 0.1104], ["Si", 0.8333, 0.8333, 0.1104], ["Si", 0.6667, 1.0, 0.1104], ["Si", 0.8333, 0.3333, 0.1104], ["Si", 0.0, 0.6667, 0.1104], ["Si", 0.0, 0.1667, 0.1104], ["C", 0.1667, 0.6667, 0.1242], ["C", 0.3333, 0.0, 0.1242], ["C", 0.1667, 0.1667, 0.1242], ["C", 0.3333, 0.5, 0.1242], ["C", 0.5, 0.8333, 0.1242], ["C", 0.5, 0.3333, 0.1242], ["C", 0.6667, 0.6667, 0.1242], ["C", 0.8333, 0.0, 0.1242], ["C", 0.6667, 0.1667, 0.1242], ["C", 0.8333, 0.5, 0.1242], ["C", 0.0, 0.8333, 0.1242], ["C", 0.0, 0.3333, 0.1242], ["Si", 0.1667, 0.6667, 0.1656], ["Si", 0.3333, 0.0, 0.1656], ["Si", 0.1667, 0.1667, 0.1656], ["Si", 0.3333, 0.5, 0.1656], ["Si", 0.5, 0.8333, 0.1656], ["Si", 0.5, 0.3333, 0.1656], ["Si", 0.6667, 0.6667, 0.1656], ["Si", 0.8333, 0.0, 0.1656], ["Si", 0.6667, 0.1667, 0.1656], ["Si", 0.8333, 0.5, 0.1656], ["Si", 0.0, 0.8333, 0.1656], ["Si", 0.0, 0.3333, 0.1656], ["C", 1.0, 0.5, 0.1793], ["C", 0.1667, 0.8333, 0.1793], ["C", 0.0, 0.0, 0.1793], ["C", 0.1667, 0.3333, 0.1793], ["C", 0.3333, 0.6667, 0.1793], ["C", 0.3333, 0.1667, 0.1793], ["C", 0.5, 0.5, 0.1793], ["C", 0.6667, 0.8333, 0.1793], ["C", 0.5, 1.0, 0.1793], ["C", 0.6667, 0.3333, 0.1793], ["C", 0.8333, 0.6667, 0.1793], ["C", 0.8333, 0.1667, 0.1793], ["Si", 1.0, 0.5, 0.2208], ["Si", 0.1667, 0.8333, 0.2208], ["Si", 0.0, 0.0, 0.2208], ["Si", 0.1667, 0.3333, 0.2208], ["Si", 0.3333, 0.6667, 0.2208], ["Si", 0.3333, 0.1667, 0.2208], ["Si", 0.5, 0.5, 0.2208], ["Si", 0.6667, 0.8333, 0.2208], ["Si", 0.5, 1.0, 0.2208], ["Si", 0.6667, 0.3333, 0.2208], ["Si", 0.8333, 0.6667, 0.2208], ["Si", 0.8333, 0.1667, 0.2208], ["C", 0.1667, 0.6667, 0.2347], ["C", 0.3333, 0.0, 0.2347], ["C", 0.1667, 0.1667, 0.2347], ["C", 0.3333, 0.5, 0.2347], ["C", 0.5, 0.8333, 0.2347], ["C", 0.5, 0.3333, 0.2347], ["C", 0.6667, 0.6667, 0.2347], ["C", 0.8333, 0.0, 0.2347], ["C", 0.6667, 0.1667, 0.2347], ["C", 0.8333, 0.5, 0.2347], ["C", 0.0, 0.8333, 0.2347], ["C", 0.0, 0.3333, 0.2347], ["H", 0.1667, 0.6667, 0.2581], ["H", 0.3333, 0.0, 0.2581], ["H", 0.1667, 0.1667, 0.2581], ["H", 0.3333, 0.5, 0.2581], ["H", 0.5, 0.8333, 0.2581], ["H", 0.5, 0.3333, 0.2581], ["H", 0.6667, 0.6667, 0.2581], ["H", 0.8333, 0.0, 0.2581], ["H", 0.6667, 0.1667, 0.2581], ["H", 0.8333, 0.5, 0.2581], ["H", 0.0, 0.8333, 0.2581], ["H", 0.0, 0.3333, 0.2581], ["O", 0.1472, 0.8179, 0.6365], ["Sc", 0.3457, 0.8462, 0.6666], ["O", 0.8644, 0.4924, 0.7951], ["O", 0.5266, 0.8657, 0.6898], ["O", 0.8695, 0.1813, 0.9636], ["O", 0.7501, 0.5096, 0.8972], ["B", 0.013, 0.7562, 0.6506], ["O", 0.2194, 0.8423, 0.8429], ["O", 0.0448, 0.44, 0.8952], ["O", 0.9724, 0.9739, 0.9631], ["B", 0.9442, 0.4161, 0.715], ["O", 0.8534, 0.2918, 0.8204], ["B", 0.6045, 0.8937, 0.829], ["O", 0.1324, 0.9993, 0.7446], ["O", 0.2272, 0.6775, 0.693], ["B", 0.5198, 0.4431, 0.663], ["B", 0.2891, 0.1988, 0.6619], ["O", 0.1587, 0.1337, 0.6761], ["B", 0.0006, 0.2461, 0.9494], ["Sc", 0.2598, 0.6817, 0.8236], ["B", 0.3223, 0.5348, 0.8716], ["O", 0.1307, 0.2133, 0.8123], ["O", 0.2614, 0.6318, 0.8723], ["O", 0.6819, 0.8391, 0.6384], ["O", 0.179, 0.9543, 0.8007], ["O", 0.0033, 0.5057, 0.6363], ["O", 0.1677, 0.3501, 0.6376], ["O", 0.3418, 0.4916, 0.8977], ["O", 0.8158, 0.697, 0.7257], ["B", 0.5392, 0.7878, 0.7117], ["O", 0.3057, 0.9984, 0.8943], ["O", 0.1542, 0.8184, 0.964], ["O", 0.3165, 0.1513, 0.6364], ["O", 0.4745, 0.8239, 0.8431], ["Sc", 0.0879, 0.0558, 0.7826], ["O", 0.064, 0.5226, 0.8237], ["Sc", 0.4485, 0.5991, 0.9348], ["B", 0.7369, 0.9166, 0.7804], ["B", 0.4016, 0.1152, 0.8766], ["O", 0.5037, 0.9872, 0.6373], ["O", 0.3815, 0.2007, 0.9626], ["O", 0.6769, 0.4843, 0.7711], ["B", 0.4312, 0.8328, 0.9495], ["O", 0.999, 0.2258, 0.9193], ["Sc", 0.6278, 0.1717, 0.8283], ["O", 0.0273, 0.4921, 0.7397], ["O", 0.3832, 0.2225, 0.8668], ["O", 0.6512, 0.8107, 0.9639], ["B", 0.137, 0.5817, 0.8902], ["B", 0.739, 0.7577, 0.7347], ["O", 0.7148, 0.0238, 0.8387], ["B", 0.0338, 0.3034, 0.8941], ["Sc", 0.2437, 0.2693, 0.8496], ["Sc", 0.4801, 0.6607, 0.7741], ["O", 0.5128, 0.091, 0.8667], ["O", 0.6225, 0.832, 0.8036], ["B", 0.5138, 0.3023, 0.9506], ["O", 0.8755, 0.6925, 0.6361], ["B", 0.713, 0.4368, 0.7963], ["O", 0.8789, 0.0029, 0.7923], ["O", 0.5575, 0.0697, 0.7912], ["B", 0.7321, 0.2337, 0.6499], ["Sc", 0.8138, 0.8131, 0.9417], ["O", 0.9137, 0.6821, 0.8613], ["B", 0.6348, 0.4969, 0.9134], ["Sc", 0.9297, 0.1546, 0.8278], ["Sc", 0.3973, 0.8761, 0.882], ["Sc", 0.1412, 0.4937, 0.6631], ["B", 0.4257, 0.0241, 0.7242], ["O", 0.3319, 0.4915, 0.8444], ["O", 0.0479, 0.2443, 0.8681], ["O", 0.8106, 0.1742, 0.6355], ["Sc", 0.8838, 0.5696, 0.7486], ["O", 0.8389, 0.6669, 0.965], ["O", 0.9964, 0.3728, 0.6934], ["O", 0.0014, 0.7691, 0.6793], ["O", 0.4425, 0.715, 0.733], ["Sc", 0.7151, 0.9967, 0.6668], ["O", 0.4825, 0.9616, 0.9634], ["B", 0.852, 0.6458, 0.8872], ["O", 0.4741, 0.4934, 0.9662], ["O", 0.5141, 0.3319, 0.735], ["O", 0.0776, 0.7501, 0.7509], ["O", 0.6894, 0.9917, 0.761], ["O", 0.4109, 0.3141, 0.6753], ["O", 0.8964, 0.9824, 0.68], ["O", 0.5578, 0.086, 0.7383], ["O", 0.447, 0.4673, 0.7676], ["O", 0.5012, 0.4966, 0.6374], ["O", 0.6996, 0.1877, 0.6775], ["O", 0.6429, 0.509, 0.6792], ["Sc", 0.5951, 0.289, 0.7004], ["O", 0.417, 0.0628, 0.6967], ["B", 0.5343, 0.4201, 0.7572], ["O", 0.3536, 0.6954, 0.9642], ["B", 0.9321, 0.4382, 0.8139], ["O", 0.1273, 0.6922, 0.9023], ["O", 0.6331, 0.6244, 0.9178], ["O", 0.6423, 0.3372, 0.9647], ["O", 0.669, 0.7826, 0.711], ["O", 0.3043, 0.67, 0.7824], ["B", 0.0235, 0.0428, 0.6644], ["B", 0.1657, 0.8949, 0.7448], ["B", 0.6002, 0.0487, 0.7649], ["O", 0.3195, 0.6768, 0.638], ["O", 0.6265, 0.3502, 0.8167], ["O", 0.1334, 0.3218, 0.9632], ["O", 0.9204, 0.7601, 0.9093], ["O", 0.3058, 0.9133, 0.7386], ["O", 0.4506, 0.8147, 0.9203], ["B", 0.175, 0.9343, 0.8295], ["O", 0.718, 0.7838, 0.763], ["O", 0.5285, 0.3632, 0.9231], ["Sc", 0.0926, 0.8556, 0.8798], ["O", 0.8086, 0.4101, 0.7168], ["Sc", 0.7987, 0.7304, 0.6792], ["Sc", 0.2243, 0.6782, 0.7375], ["Sc", 0.0074, 0.659, 0.9421], ["O", 0.1199, 0.9975, 0.8486], ["O", 0.9973, 0.5019, 0.9648], ["O", 0.6824, 0.3156, 0.6363], ["O", 0.011, 0.0021, 0.6354]]}, "definitions": "The barrier for holes is the channel's valence edge less the insulator's, and that for electrons is the insulator's conduction edge less the channel's. By our own rule, the glass's valence edge passes over one filled level for every 20 anions, which in oxides usually puts it 0.2 to 0.7 eV under the highest, and with nitrogen can put it further. Its conduction edge passes over up to as many empty levels that are spread over fewer than ten atoms.", "run_times": ["r²SCAN and HSE06 on the channel's crystal (8 atoms): 8 s on 16 vCPUs (Intel Xeon).", "melt, quench and vibrations of the glass with PET-MAD, 6 runs (120 atoms): 2,357 to 3,299 s each on 4 vCPUs (AMD EPYC).", "r²SCAN relaxation of the glass in the DFT code, 6 runs (120 atoms): 150 to 556 s each on 16 vCPUs (AMD EPYC).", "levels of the glass in the DFT code, once with HSE06 and twice with dielectric-dependent PBE0, 6 runs (120 atoms): 279 to 596 s each on 16 vCPUs (AMD EPYC, Intel Xeon).", "melt and quench of the insulator on the channel with PET-MAD, 10 runs (290 atoms): 1,171 to 2,320 s each on 16 vCPUs (AMD EPYC, Intel Xeon).", "r²SCAN relaxation of the stack in the DFT code, 10 runs (386 atoms): 237 to 563 s each on 16 vCPUs (AMD EPYC, Intel Xeon)."]}